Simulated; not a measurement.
{"formula": "Ba6Ag2Al", "space_group": "Immm", "property": "orbital make-up of the electronic states", "method": {"name": "r²SCAN, with Löwdin's projections of the states", "program": "our DFT code", "known_error": "In our tests on 61 crystals, our DFT code and VASP agreed within 0.05 eV on a centre and 1 point on a share nine times in ten, but another choice of orbitals often changes a share by 10 to 60% of itself, and typically moves a centre by 0.1 eV, or by 0.3 for an early metal's d and 0.7 for a metal's p."}, "notes": ["Our DFT code projects the states on free atoms' orbitals, made orthogonal by Löwdin's method, and our own script averages over energy, so counts and shares are approximate.", "A shell's centre is the mean energy of the middle 80% of its filled states, over all its element's atoms, and its marks are the means around their 10% and 90% points. Its count includes its share of the bonds, so a formally empty shell has one too.", "Energies are from the Fermi level, and states are counted down to −12 eV, or −17 for Ba 5p and Al 3p. A shell may have gaps between its marks, so its centre is a mean and needn't be a level. Weight in a distant band can pull a mark far out, and the centre too.", "Densities of states are of both spins, and are converged to about 5%, except beside narrow peaks and in dips. Those at the Fermi level are averaged over about 0.1 eV, so beside a steep edge they take in its tail.", "The rest of the states lies in shells that aren't named, such as most elements' outer s, or in no orbital, as between the atoms. Most metals' empty p shells aren't projected on, so their neighbours' counts and shares take in part of that weight.", "The empty d shell of Ba is projected on for the shares, and not for the counts.", "The d shell of Ba is wide enough to take in part of the neighbours' states, so its weight at the Fermi level can be too high.", "These states are calculated without spin–orbit coupling, which would split Ba 5p.", "The remaining notes are on the crystal's structure and ground state.", "r²SCAN can give a metal moments that are too large, or that the real one lacks, and can choose the wrong order."], "values": {"filled_shells": {"Ba 5p": {"electrons_per_atom": 6.0, "centre_eV": -14.51, "lower_mark_eV": -14.8, "upper_mark_eV": -14.3}, "Ag 4d": {"electrons_per_atom": 9.9, "centre_eV": -4.97, "lower_mark_eV": -5.4, "upper_mark_eV": -4.7}, "Al 3p": {"electrons_per_atom": 3.3, "centre_eV": -0.76, "lower_mark_eV": -2.4, "upper_mark_eV": -0.2}}, "states_at_the_fermi_level_per_eV_per_atom": 0.75, "mean_states_per_eV_per_atom_in_ranges_from_the_fermi_level": {"−1.5 to 0 eV": 0.79, "−0.3 to 0 eV": 0.7, "0 to 0.3 eV": 0.92, "0 to 1.5 eV": 1.25}, "shares_at_the_fermi_level_percent": {"Ba 5d": 66, "Al 3p": 13, "Ag 4d": 1, "the rest": 20}, "states_at_the_fermi_level_per_eV_per_atom_of_its_element": {"Ba 5d": 0.74, "Ag 4d": 0.022, "Al 3p": 0.88}}, "structure": {"cell": {"a": 11.037, "b": 11.853, "c": 12.053}, "sites": [["Ba", "8l", 0, 0.323, 0.2466], ["Ba", "8m", 0.1899, 0, 0.1598], ["Ba", "8n", 0.2745, 0.3305, 0], ["Ag", "4g", 0, 0.1807, 0], ["Ag", "4i", 0, 0, 0.3823], ["Al", "2b", 0, 0.5, 0.5], ["Al", "2d", 0.5, 0, 0.5]], "relaxed_in": "r²SCAN", "starting_structure": "a guess, made by putting other elements into a known structure and scaling its cell"}, "ground_state": {"method": "r²SCAN", "program": "our DFT code", "energy_above_hull_meV_per_atom": 23, "magnetic_order": "ferromagnetic"}, "notes_on_the_results": {"notes": ["Within 1.5 eV of the Fermi level the density of states, per eV and atom and averaged over about 0.1 eV, is highest (1.80) at the upper end of that range. Within 1.5 eV of the Fermi level it is lowest (0.46) at the lower end of that range.", "The remaining notes are on the crystal's structure and ground state.", "Another structure of this formula, one from Alexandria in space group Fmmm, lies 8 meV per atom below the crystal."]}, "run_times": {"this_property": ["Our DFT code, r²SCAN single point with density of states, 4 runs (18 atoms, 5×5×5 k-mesh, 8×8×8 k-mesh for the density of states, spin-polarised): 8.8 to 38 min each on 16 vCPUs (Intel Xeon), summing to 86 min.", "Of these, the runs added for the analysis of the shells (methods run: r²SCAN) used 12 vCPU-hours.", "Of these, the runs added for the analysis of the Fermi level (methods run: r²SCAN) used 10 vCPU-hours.", "A calculation may also rest on runs that weren't added for it."]}}